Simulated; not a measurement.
{"formula": "Ag2GaAl3", "space_group": "P2_1/m", "property": "electric field gradients and quadrupole couplings", "method": {"name": "r²SCAN", "program": "dft", "known_error": "In our tests on 74 crystals, 83 quadrupole couplings of various elements lay typically 10% from the measured ones, and within 25% four times in five, though small ones can be far off."}, "notes": ["The gradients are for atoms at rest. Vzz is the tensor's principal value of largest size. A coupling is the size of eQVzz/h, for the isotope's tabulated quadrupole moment Q (Stone, IAEA, INDC(NDS)-0833, 2021). A site's number counts its element's sites in the structure's order."], "caution": "Some of these results are doubtful; see the notes after them.", "values": {"sites": {"Ag1": {"Vzz_1e21_V_per_m2": -4.58, "asymmetry": 0.19}, "Ag2": {"Vzz_1e21_V_per_m2": -3.12, "asymmetry": 0.2}, "Ga": {"Vzz_1e21_V_per_m2": 9.85, "asymmetry": 0.11, "isotope": "69Ga", "quadrupole_coupling_size_MHz": 40.7, "highest_NQR_line_MHz": 20.4}, "Al1": {"Vzz_1e21_V_per_m2": 0.93, "asymmetry": 0.54, "Vzz_axis": "at 73° to its shortest bond (to Ag)", "isotope": "27Al", "quadrupole_coupling_size_MHz": 3.28, "highest_NQR_line_MHz": 0.937}, "Al2": {"Vzz_1e21_V_per_m2": 1.09, "asymmetry": 0.42, "Vzz_axis": "at 86° to its shortest bond (to Ag)", "isotope": "27Al", "quadrupole_coupling_size_MHz": 3.86, "highest_NQR_line_MHz": 1.12}, "Al3": {"Vzz_1e21_V_per_m2": -1.02, "asymmetry": 0.23, "Vzz_axis": "towards a neighbouring Ag", "isotope": "27Al", "quadrupole_coupling_size_MHz": 3.62, "highest_NQR_line_MHz": 1.07}}}, "structure": {"cell": {"a": 6.416, "b": 4.144, "c": 8.145, "beta": 90.94}, "sites": [["Ag", "2e", 0.0408, 0.25, 0.1184], ["Ag", "2e", 0.7522, 0.25, 0.3711], ["Ga", "2e", 0.5996, 0.25, 0.67], ["Al", "2e", 0.1633, 0.25, 0.4312], ["Al", "2e", 0.2378, 0.25, 0.8379], ["Al", "2e", 0.4547, 0.25, 0.1263]], "relaxed_in": "r²SCAN", "starting_structure": "a calculated one from the Alexandria database"}, "ground_state": {"method": "r²SCAN", "program": "dft", "energy_above_hull_meV_per_atom": 96, "magnetic_order": "none"}, "notes_on_the_results": {"notes": ["By Löwdin's projections, Al1's p orbital along the axis of Vzz holds 0.67 electrons, and the two across it 0.76 each on average; Al2's p orbital along the axis of Vzz holds 0.72 electrons, and the two across it 0.83 each on average; Al3's p orbital along the axis of Vzz holds 0.79 electrons, and the two across it 0.68 each on average. These counts move charge from anions to cations, so they compare only between sites with like neighbours, and to about 0.03 electron. In our tests an imbalance of under 0.2 electron followed the gradient poorly.", "At Ag1, Ag2 and Ga, a coarser mesh of k-points may change the gradient by up to a quarter, or by 0.04 × 10²¹ V/m² where it is small."]}, "run_times": {"this_property": ["r²SCAN single point with electric field gradients, 2 runs (12 atoms): 13 s (384 k-points) and 34 s (864 k-points) on 16 vCPUs (Intel Xeon).", "r²SCAN single point (12 atoms, 400 k-points): 17 s on 16 vCPUs (Intel Xeon).", "Together these used 17 vCPU-minutes."]}}